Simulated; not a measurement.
{"formula": "Sr3Co2O6", "space_group": "C2/c", "property": "electric field gradients and quadrupole couplings", "method": {"name": "r²SCAN+U (U = 2.3 eV on Co)", "program": "dft", "known_error": "In our tests on 74 crystals, none a known magnet or with a U, 83 quadrupole couplings lay typically 10% from the measured ones, but small ones can be far off, and in four salts with nearly degenerate d orbitals Fe's Mössbauer splittings were mostly 1.6 to 3 times too large."}, "notes": ["The gradients are for atoms at rest. Vzz is the tensor's principal value of largest size. A coupling is the size of eQVzz/h, for the isotope's tabulated quadrupole moment Q (Stone, IAEA, INDC(NDS)-0833, 2021). A site's number counts its element's sites in the structure's order.", "The gradients are those of the magnetic state, whose order, uneven filling of the orbitals or slight distortion can give a site a gradient or an asymmetry that the structure's symmetry forbids. Where it makes a site's atoms differ, the largest is given. An NQR line leaves out the hyperfine field of that order, which would split it.", "The remaining notes are on the crystal's structure and ground state.", "In our tests on oxides, the gap in r²SCAN with a U missed measured ones by 0.5 eV on average, and was about as often too wide as too narrow.", "r²SCAN+U can choose the wrong magnetic order, or give one to a crystal that really has none.", "With a U, an order of the d orbitals can distort a crystal far more than it really does."], "caution": "The crystal's structure or ground state is in some doubt; see the notes after the results.", "structure": {"cell": {"a": 9.001, "b": 9.531, "c": 6.512, "beta": 95.2}, "sites": [["Sr", "4e", 0, 0.1171, 0.25], ["Sr", "8f", 0.1872, 0.4331, 0.3802], ["Co", "4c", 0.25, 0.25, 0], ["Co", "4e", 0, 0.7448, 0.25], ["O", "8f", 0.0609, 0.3431, 0.0254], ["O", "8f", 0.1255, 0.0937, 0.9061], ["O", "8f", 0.2225, 0.3124, 0.7173]], "relaxed_in": "r²SCAN+U (U = 2.3 eV on Co)", "starting_structure": "a calculated one from the Materials Project"}, "values": {"sites": {"Sr1": {"Vzz_1e21_V_per_m2": 5.97, "asymmetry": 0.57, "isotope": "87Sr", "quadrupole_coupling_size_MHz": 44.0, "highest_NQR_line_MHz": 7.14}, "Sr2": {"Vzz_1e21_V_per_m2": 6.78, "asymmetry": 0.28, "isotope": "87Sr", "quadrupole_coupling_size_MHz": 50.0, "highest_NQR_line_MHz": 8.28}, "Co1": {"Vzz_1e21_V_per_m2": 2.33, "asymmetry": 0.24, "Vzz_axis": "at 67° to its shortest bond (to O)", "isotope": "59Co", "quadrupole_coupling_size_MHz": 23.6, "highest_NQR_line_MHz": 5.03}, "Co2": {"Vzz_1e21_V_per_m2": 13.6, "asymmetry": 0.08, "Vzz_axis": "at 36° to its shortest bond (to O)", "isotope": "59Co", "quadrupole_coupling_size_MHz": 138, "highest_NQR_line_MHz": 29.5}, "O1": {"Vzz_1e21_V_per_m2": -5.67, "asymmetry": 0.44, "isotope": "17O", "quadrupole_coupling_size_MHz": 3.51, "highest_NQR_line_MHz": 1.02}, "O2": {"Vzz_1e21_V_per_m2": -6.54, "asymmetry": 0.45, "isotope": "17O", "quadrupole_coupling_size_MHz": 4.05, "highest_NQR_line_MHz": 1.17}, "O3": {"Vzz_1e21_V_per_m2": -5.95, "asymmetry": 0.63, "isotope": "17O", "quadrupole_coupling_size_MHz": 3.68, "highest_NQR_line_MHz": 1.04}}}, "ground_state": {"method": "r²SCAN+U", "program": "dft", "energy_above_hull_meV_per_atom": 0, "magnetic_order": "antiferromagnetic", "kind_of_order_is_decided_in_this_method": false}, "notes_on_the_results": {"notes": ["By Löwdin's projections, Co1's d orbitals hold 7.31 electrons, and dxy + dx²−y² − (dxz + dyz)/2 − dz² is +0.10, with z along the axis of Vzz; Co2's d orbitals hold 6.95 electrons, and dxy + dx²−y² − (dxz + dyz)/2 − dz² is +0.61, with z along the axis of Vzz. These counts move charge from anions to cations, so they compare only between sites with like neighbours, and to about 0.03 electron. A positive imbalance makes Vzz more positive, but uneven p orbitals, which aren't counted, often outweigh it.", "The remaining notes are on the crystal's structure and ground state.", "The crystal's relaxation began in space group R-3c with 22 atoms in the primitive cell, and didn't keep that symmetry.", "The electrons with a U may settle in several states, and this is the lowest that a search found in this cell."]}, "run_times": {"this_property": ["r²SCAN+U single point with electric field gradients (44 atoms, 72 k-points, spin-polarised): 1.7 min on 16 vCPUs (AMD EPYC).", "r²SCAN+U single point (44 atoms, 72 k-points, spin-polarised): 2.3 min on 16 vCPUs (AMD EPYC).", "Together these used 65 vCPU-minutes."]}}